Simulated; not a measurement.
{"formula": "HfTiO4", "space_group": "P1", "property": "band gap", "method": {"name": "HSE06, without phonons or spin–orbit coupling, but for the values that name the coupling", "program": "dft"}, "notes": ["The change that spin–orbit coupling makes to the gap is from HSE06 made self-consistent with it."], "structure": {"cell": {"a": 4.753, "b": 5.609, "c": 10.083, "alpha": 90.34, "beta": 91.18, "gamma": 90.11}, "sites": [["Hf", "1a", 0, 0, 0], ["Hf", "1a", 0.004, 0.0089, 0.4955], ["Hf", "1a", 0.0099, 0.3785, 0.7545], ["Hf", "1a", 0.5113, 0.5134, 0.4921], ["Ti", "1a", 0.0044, 0.3795, 0.2435], ["Ti", "1a", 0.5012, 0.8626, 0.7501], ["Ti", "1a", 0.5002, 0.8772, 0.2459], ["Ti", "1a", 0.5044, 0.515, 1.0023], ["O", "1a", 0.2124, 0.3056, 0.4047], ["O", "1a", 0.2282, 0.075, 0.1707], ["O", "1a", 0.2414, 0.2994, 0.9241], ["O", "1a", 0.2514, 0.0775, 0.6676], ["O", "1a", 0.2629, 0.5744, 0.1598], ["O", "1a", 0.2825, 0.5877, 0.659], ["O", "1a", 0.2755, 0.7895, 0.9046], ["O", "1a", 0.297, 0.8061, 0.4044], ["O", "1a", 0.7012, 0.8023, 0.0878], ["O", "1a", 0.7207, 0.5807, 0.8464], ["O", "1a", 0.7338, 0.7962, 0.5942], ["O", "1a", 0.7528, 0.5846, 0.327], ["O", "1a", 0.7567, 0.082, 0.3271], ["O", "1a", 0.77, 0.0725, 0.8292], ["O", "1a", 0.7727, 0.3116, 0.0832], ["O", "1a", 0.7896, 0.2965, 0.5833]], "relaxed_in": "r²SCAN", "starting_structure": "a calculated one from the Materials Project"}, "values": {"band_gap_eV": 4.63, "gap_type": "direct", "valence_top_at": "Γ", "conduction_bottom_at": "Γ", "least_direct_gap_eV": 4.63, "band_gap_with_spin_orbit_eV": 4.63, "least_direct_gap_with_spin_orbit_eV": 4.63}, "measured": ["Measured on HfTiO4 (orthorhombic, Pbcn): optical gap 3.42 eV (film, annealed, indirect allowed transition, XPS Hf:Ti 0.38:0.62, optical absorption).", "Measured on HfTiO4 (orthorhombic, Pbcn): optical gap 3.42 eV (nanostructure, nanocrystalline sputtered film, allowed indirect transition, optical transmission).", "Measured on HfTiO4 (orthorhombic, Pbcn): optical gap 3.42 eV (film, as deposited, indirect allowed transition, XPS Hf:Ti 0.48:0.52, optical absorption)."], "ground_state": {"method": "r²SCAN", "program": "dft", "energy_above_hull_meV_per_atom": 29, "band_gap_eV": 3.4, "band_gap_with_spin_orbit_eV": 3.4, "magnetic_order": "none"}, "notes_on_the_results": {"on_the_method": {"known_error": "In our tests on 35 oxides of early transition metals to which it gave over 4 eV, HSE06's gap was always wider than the measured one, mostly an edge of absorption, by 1.0 eV on average."}}, "run_times": {"this_property": ["HSE06 single point with band energies, 2 runs (24 atoms): 38 s (18 k-points, bands at 1 k-point) and 61 s (24 k-points, bands at 5 k-points) on 16 vCPUs (AMD EPYC).", "HSE06+SOC single point with band energies (24 atoms, 18 k-points, bands at 1 k-point): 3.7 min on 32 vCPUs (AMD EPYC).", "Together these used 2.4 vCPU-hours."]}}